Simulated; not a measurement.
{"formula": "Y2ZnS4", "space_group": "Pnma", "property": "point defect", "of": {"defect": "Zn vacancy"}, "method": {"name": "HSE06 supercell at one k-point, with the atoms held where r²SCAN left them after a search in PBEsol, and corrected for its size", "program": "VASP 6.6.1, with our DFT code for the band gap and the permittivities, and pydefect 0.10.1 for the correction", "known_error": "This sort of defect wasn't checked systematically, but donors' levels deeper than 0.1 eV were 0.3 eV from measured ones on average, and anion vacancies' 0.5 eV; it binds localised holes less deeply than our study in r²SCAN, by up to 2 eV in the widest gaps."}, "notes": ["Charges from +4 to −2 were calculated, in a supercell of 56 atoms whose images lie 10.1 Å apart. There, at one mean-value k-point, away from Γ, VASP relaxed 51 defect structures with PBEsol, and then, with r²SCAN, the best at each charge that the defect held. A relaxation stops, often at its first step in the second functional, once it is predicted to gain under 4 meV more in the first or 8 meV in the second, and that gain is counted. One that runs out of steps may have up to 50 meV left. The size correction (after Kumagai and Oba) uses a static permittivity of 11.8 to 14.0 by axis.", "Only the nearest neighbours are listed, so longer bonds may be left out.", "The remaining notes are on the crystal's structure and ground state.", "The gap in r²SCAN is typically 20 to 30% too narrow, by our tests."], "caution": "Some of these results are doubtful; see the notes after them.", "values": {"host_band_gap_eV": 3.38, "stable_charges": [4, 2, 0, -2], "transition_levels": [{"charges": "+4/+2", "above_valence_band_eV": 0.19, "below_conduction_band_eV": 3.2}, {"charges": "+2/0", "above_valence_band_eV": 0.9, "below_conduction_band_eV": 2.49}, {"charges": "0/-2", "above_valence_band_eV": 1.01, "below_conduction_band_eV": 2.37}]}, "structure": {"cell": {"a": 13.518, "b": 7.892, "c": 6.306}, "sites": [["Y", "4a", 0, 0, 0], ["Y", "4c", 0.2336, 0.25, 0.4947], ["Zn", "4c", 0.4081, 0.25, 0.912], ["S", "4c", 0.0687, 0.25, 0.7414], ["S", "4c", 0.4096, 0.25, 0.2738], ["S", "8d", 0.1679, 0.5158, 0.2463]], "relaxed_in": "r²SCAN", "starting_structure": "a calculated one from the Materials Project"}, "ground_state": {"method": "r²SCAN", "program": "our DFT code", "energy_above_hull_meV_per_atom": 17, "magnetic_order": "none"}, "notes_on_the_results": {"notes": ["VASP then ran HSE06 on eight of the defect's structures and on the perfect cell, with the atoms held. Those are the states that were stable in r²SCAN or might become so, and the hybrid hasn't tested any other charge. The valence-band top is the perfect cell's highest level, moved by r²SCAN's step from its k-point to the true top, and the gap of 3.4 eV is HSE06's by our DFT code.", "A hybrid can put a charge's structures and spins in another order than r²SCAN does, and tends to favour bonds between anions. So any other one that r²SCAN had relaxed was to be repeated too, if by r²SCAN's differences of energy it would come within 0.2 eV of being stable in HSE06, or within 0.8 eV where it has more such bonds than r²SCAN's choice. That added one run, at a charge of +2. For the charge of +2, another structure lies 0.08 eV below the first one that HSE06 ran, and takes its place. r²SCAN had put it about as low as its own choice.", "As the Fermi level rises through the gap, the defect's charge goes from +4 to +2, then 0, then −2. (+4/+2) lies 0.19 eV above the valence-band top and 3.20 eV below the conduction-band bottom. It takes more than one electron at once (negative U), and there the charge +3 lies 0.11 eV higher. (+2/0) lies 0.90 eV above the valence-band top and 2.49 eV below the conduction-band bottom. It takes more than one electron at once (negative U), and there the charge +1 lies 0.27 eV higher. (0/−2) lies 1.01 eV above the valence-band top and 2.37 eV below the conduction-band bottom. It takes more than one electron at once (negative U), and there the charge −1 lies 0.15 eV higher.", "Counting from the valence-band top, the study from r²SCAN's energies, in the same gap, has (+4/+3) at 0.11 eV; (+3/+2) at 0.14 eV; (+2/−1) at 0.75 eV; (−1/−2) at 1.10 eV. That study's energy at a charge of −1 isn't plain r²SCAN's, whose self-interaction tends to spread a carrier. The trapped hole's energy is taken from its orbital, as calculated in the same structure without that carrier.", "At a charge of −2, its 4 nearest S (at first 2.28 to 2.38 Å away) move about 0.1 Å outwards. At a charge of 0, its 4 nearest S (at first 2.28 to 2.38 Å away) move by up to 0.4 Å outwards and 0.7 Å inwards, and two S have formed a bond of 2.10 Å. At a charge of +2, one S atom nearby moves 2.2 Å, into the empty site, and then has 2 S at 2.09 Å. At a charge of +4, one S atom nearby moves 2.2 Å, into the empty site, and then has 2 S at 2.04 to 2.07 Å, while one other S atom moves 1.9 Å towards the site, and 4 atoms have between them formed 3 S–S bonds of 2.04 to 2.08 Å.", "With self-interaction taken out, the study in r²SCAN traps a hole 1.10 eV from the valence-band top, at a charge of −1. Methods can differ by half an eV or more on such a carrier, even on one structure.", "At a charge of 0 or above, the vacancy's holes can bond the anions around it in many ways. So further starting structures brought those anions together, or moved one towards the empty site. The most promising new structures, if any, were also relaxed in r²SCAN, and count where it finds them clearly lower. A still lower one isn't ruled out. That near the valence-band top, and at so high a charge, (+4/+2) may not lie in the gap at all, given the error of the correction for the cell's size.", "HSE06 often makes so wide a gap too narrow, by a few tenths of an eV or, in the widest, by over 2 eV, so levels may lie further from one edge or both than is given, and one just inside the true gap may be missed.", "The remaining notes are on the crystal's structure and ground state.", "Learned potentials relaxed some other structures of this formula and put them higher, and DFT didn't calculate them, so one may still be lower."]}, "run_times": {"this_property": ["Our DFT code, r²SCAN single point (28 atoms, 18 k-points): 12 s on 4 vCPUs (AMD EPYC 9R45).", "Our DFT code, HSE06 single point (28 atoms, 18 k-points): 1.9 min on 32 vCPUs (AMD EPYC).", "Our DFT code, r²SCAN single point with band energies (28 atoms, 32 k-points, bands at 4 k-points): 35 s on 4 vCPUs (Intel Xeon 6975P-C).", "Our DFT code, r²SCAN DFPT Γ-point phonons, permittivity and Born charges with their ground state (28 atoms, 24 k-points, further k-points of its own for the field's response): 6.5 min on 16 vCPUs (AMD EPYC).", "pydefect, finite-size charge corrections, 61 runs: 2 to 6 s each on 4 vCPUs, summing to 2.4 min.", "Its runs, timed or not, include those on the perfect crystal, and the semilocal search for the defect's structures."]}}